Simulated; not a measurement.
{"formula": "Pb2MgNpO8", "space_group": "Cmmm", "property": "Bader charges", "method": {"name": "r²SCAN, with Bader's analysis of the density", "program": "our DFT code", "known_error": "In our tests on over 100 crystals, our DFT code's and VASP's mean charges of an element differed by 0.01 e in the median, and by about 0.3 e at most, in perchlorates, where our DFT code's match a calculation with all the electrons."}, "notes": ["A Bader charge is not an oxidation state: in a salt it's usually smaller, and in an alloy it also counts how the atoms share the space.", "Our own script averages the atoms' charges, and gives any maximum of the density on a bond between two like atoms of a non-metal or metalloid to those atoms.", "The values leave out spin–orbit coupling.", "The remaining notes are on the crystal's structure and ground state.", "A partly filled 5f shell has several states in r²SCAN, and a calculation can end in one that is up to 0.1 eV per atom above the lowest, with another gap and another ranking of the magnetic orders.", "The ground state's moments on neptunium are the spins alone, without the orbital moments that spin–orbit coupling brings. The real moments on neptunium, and their order, may be quite different, or they may vanish.", "r²SCAN puts the filled 5f levels of neptunium too high and the empty ones too low, so the real gap may be much wider than r²SCAN's, as it was by 1.5 to 2 eV in our tests of three dioxides.", "With spin–orbit coupling a gap in r²SCAN is usually too narrow, so it needn't be nearer the real one than the gap without.", "r²SCAN can choose the wrong magnetic order, or give one to a crystal that really has none."], "structure": {"cell": {"a": 7.081, "b": 7.076, "c": 6.492}, "sites": [["Pb", "4k", 0, 0, 0.2419], ["Mg", "2b", 0.5, 0, 0], ["Np", "2c", 0.5, 0, 0.5], ["O", "4g", 0.2023, 0, 0], ["O", "4h", 0.1933, 0, 0.5], ["O", "8n", 0, 0.3161, 0.2632]], "relaxed_in": "r²SCAN", "starting_structure": "a calculated one from the Alexandria database"}, "values": {"mean_charges_e": {"Pb": 2.19, "Mg": 1.78, "Np": 2.85, "O": -1.13}, "mean_basin_volumes_Å3": {"Pb": 13.9, "Mg": 5.0, "Np": 14.1, "O": 14.5}}, "ground_state": {"method": "r²SCAN", "program": "our DFT code", "energy_above_hull_meV_per_atom": 35, "magnetic_order": "antiferromagnetic"}, "run_times": {"this_property": ["Our DFT code, r²SCAN single point with Bader charges (24 atoms, 128 k-points, spin-polarised): 58 s on 16 vCPUs (Intel Xeon)."]}}